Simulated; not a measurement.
{"material": "amorphous SiO₂/largely crystalline HfO₂ with an oxide layer of 75% Dy and 25% Sc", "family": "dipole layers between amorphous silica and largely crystalline hafnia", "design": {"dopant": "Sc", "codopant": "Dy", "share": 75}, "added_cations_1e14_per_cm2": {"Dy": 5.44, "Sc": 1.81}, "method": "Learned potentials made this structure. NEP89 quenched the two films, and PET-MAD relaxed them, and then, with every mass set to 25 u, melted the middle of the stack at 5000 K, held it at 3200 K for 4.5 ps, cooled it to 1400 K in 9 ps and then to 100 K, and relaxed it. r²SCAN in our DFT code at 500 eV (PAW, Γ point, dipole correction) then relaxed it for up to 12 steps, towards 0.12 eV/Å. Atoms tagged 0 stayed where the potentials put them, and those tagged 2 moved as one body. The undoped stacks' and crystalline oxides' values were calculated beforehand in our DFT code, with the same PAW files. A threshold shift is the vacuum step of a blank, which is the same stack with a layer of HfO₂, less this stack's. The learned potential is poor for open 4f shells, so it melted Y in place of Dy, and only the DFT relaxation tells the two apart. There Dy is trivalent, with its 4f electrons held in the core, so their levels are left out of the gap.", "check_against_measurements": "This method missed its check: for six elements, differences between mean shifts were 0.32 V off, where 0.25 was allowed and predicting no change gives 0.44. That supports a large change's direction, and not its size. The other quantities are unchecked. Measured with Dy alone, in other stacks: about −0.25 V from a 1 nm cap, of which an unknown share reached the interface (Van Elshocht et al., Journal of Vacuum Science and Technology B 27, 209, 2009). Measured with Sc alone, in other stacks: −0.05 V for a whole film of its oxide, with fixed charge taken out (Adachi et al., ECS Transactions 11(4), 157, 2007).", "limits": "There is no silicon channel, gate metal or fixed charge, and the layer was put at the interface by hand. The potentials have no explicit long-range electrostatics. PET-MAD's energies favour large dipoles more than r²SCAN's do, so it probably exaggerates differences between layers. The slab's free faces can set its gap. The melt's height is fixed by an assumed volume for each oxide, which the added thickness mostly repeats.", "note": "This is one small glass. Its step scatters from glass to glass by 0.6 to 1.2 V, depending on the layer, so only the mean of many is a prediction. A state's shares are as our DFT code divides it among the atoms, and another division would give other shares.", "caution": "Some of these results are doubtful; see the notes after them.", "zero_of_the_shifts": "The blank only adds HfO₂ to HfO₂, which should shift nothing, yet its vacuum step lies 0.26 ± 0.05 V from that of the stack with no layer, for an unknown cause. So the zero of these shifts is unsure by about that much, and those from the blank were mostly more negative than the measured ones.", "threshold_shift_of_all_cells_V": {"mean": -0.432, "standard_error": 0.078, "cells": 127, "mean_from_the_stack_with_no_layer": -0.169}, "r2SCAN": {"vacuum_step_hafnia_less_silica_eV": 0.492, "slab_gap_eV": 3.7, "highest_filled_state_shares": {"O": 0.96, "Si": 0.0, "Hf": 0.04, "Dy": 0.0, "Sc": 0.0}, "lowest_empty_state_shares": {"O": 0.69, "Si": 0.17, "Hf": 0.03, "Dy": 0.08, "Sc": 0.04}, "threshold_shift_V": -2.115, "largest_force_left_eV_per_angstrom": 0.052, "dopants": {"Dy": {"effective_coordination_number": 5.2, "oxygen_bond_angstrom": 2.254, "share_of_its_oxygens_on_Si": 0.32, "share_of_its_oxygens_on_Hf": 0.55}, "Sc": {"effective_coordination_number": 4.25, "oxygen_bond_angstrom": 2.039, "share_of_its_oxygens_on_Si": 0.6, "share_of_its_oxygens_on_Hf": 0.3}}, "Si_O_Si_bridges": 44, "oxygens_on_one_Si": 8, "O_O_bonds": 0}, "structure_from_the_learned_potentials": {"cell_angstrom": [10.5, 10.5, 29.0], "elements": "O Si O Si O O O Si Si Si Si O O O O O O O Si O O O O O O O O Si Si O O O Si Si Si Si O O O O O Si O Si Si O O Si O O O Si Si Si O O Si O O O O O O O O O O Si Si O O Si O O O O Hf O Hf O Hf O O O O O O O Hf O O O O Hf O Hf Hf Hf Hf Hf O O O O O O O O Hf Hf O O O O O O O O Hf Hf O O Hf O Hf O O Hf O Hf O Hf O O Hf O Hf O Hf Hf O Hf O O Dy O Dy O O O O Sc O O Dy Dy O Sc O Dy O Dy O O", "tags": "11100011011101111000110011011101001011001111000111100000000100000100000112211211111112122112122122112222121111211122211212222222211211212212112211111111111111111111", "positions_angstrom": [[5.382, 0.403, 14.849], [4.046, 3.105, 11.817], [6.266, 2.832, 9.337], [8.991, 2.382, 6.329], [5.299, 9.043, 7.228], [9.316, 6.219, 5.243], [4.398, 2.508, 13.297], [8.398, 0.855, 11.688], [4.609, 7.704, 7.811], [1.992, 5.174, 11.212], [5.866, 4.286, 9.903], [1.98, 0.126, 10.462], [9.418, 9.768, 7.59], [1.115, 8.793, 12.128], [7.033, 5.367, 9.702], [8.083, 6.766, 16.334], [1.948, 4.443, 9.745], [3.86, 3.095, 8.116], [1.38, 1.75, 6.688], [6.755, 5.609, 5.235], [2.899, 4.205, 12.129], [4.438, 7.826, 9.395], [10.026, 8.776, 5.242], [5.055, 3.831, 5.976], [0.358, 9.059, 15.511], [8.398, 1.388, 10.139], [8.08, 2.36, 7.683], [4.026, 7.556, 10.93], [9.535, 5.805, 11.556], [9.388, 7.4, 11.87], [10.437, 7.407, 7.44], [9.178, 1.862, 12.701], [5.292, 5.45, 5.909], [2.692, 6.386, 6.26], [2.801, 1.088, 9.445], [8.342, 5.941, 8.868], [5.294, 6.931, 11.648], [9.512, 5.594, 9.93], [0.071, 2.704, 6.601], [8.96, 0.892, 5.624], [4.485, 5.018, 9.42], [2.332, 9.862, 11.863], [0.532, 5.27, 11.921], [10.186, 8.719, 11.393], [9.948, 10.167, 6.092], [8.339, 5.241, 7.428], [8.464, 3.611, 5.41], [7.354, 1.68, 8.935], [9.422, 10.042, 11.906], [3.704, 8.986, 11.693], [5.469, 3.948, 11.481], [4.161, 2.634, 6.594], [5.199, 0.071, 7.743], [8.218, 5.172, 5.809], [0.951, 0.298, 6.09], [2.693, 2.35, 5.922], [10.4, 7.28, 5.81], [2.547, 5.174, 7.353], [3.906, 0.121, 8.721], [10.375, 8.692, 9.799], [8.208, 7.57, 8.709], [5.4, 6.366, 7.276], [3.919, 6.022, 5.226], [6.625, 0.3, 8.45], [1.715, 1.569, 8.251], [3.556, 2.133, 10.583], [4.995, 1.237, 6.617], [9.597, 8.398, 8.44], [3.162, 4.442, 8.681], [3.12, 7.67, 7.154], [1.366, 6.71, 5.408], [5.144, 3.34, 14.572], [8.921, 8.713, 19.072], [1.787, 9.659, 23.77], [1.788, 6.161, 23.774], [5.773, 1.878, 17.557], [1.377, 4.403, 19.656], [1.785, 2.658, 23.771], [7.096, 7.765, 19.621], [0.443, 6.123, 20.151], [1.814, 0.9, 19.101], [5.456, 4.78, 17.796], [10.343, 1.206, 18.1], [3.643, 6.942, 16.731], [0.412, 9.956, 20.14], [4.192, 4.411, 21.761], [4.152, 2.909, 15.79], [9.441, 4.417, 21.76], [2.937, 7.91, 23.346], [1.374, 1.689, 15.24], [5.89, 7.646, 18.05], [9.445, 7.909, 21.761], [6.731, 2.966, 14.675], [2.934, 0.909, 23.343], [6.712, 0.912, 21.957], [0.627, 8.001, 19.372], [0.351, 9.659, 22.241], [5.602, 6.161, 22.245], [4.167, 6.488, 18.693], [9.257, 5.469, 17.336], [9.438, 0.916, 21.758], [1.467, 4.411, 21.956], [9.478, 9.663, 23.709], [9.476, 2.664, 23.711], [5.743, 6.164, 20.118], [9.48, 6.161, 23.716], [7.797, 2.011, 19.677], [0.301, 4.285, 18.043], [9.062, 0.46, 19.401], [6.945, 4.251, 19.191], [6.716, 4.412, 21.955], [0.153, 7.266, 17.536], [1.686, 9.604, 18.078], [3.108, 9.655, 15.596], [4.188, 0.91, 21.761], [7.039, 6.16, 23.774], [4.229, 9.662, 23.718], [2.302, 0.358, 13.109], [4.12, 2.987, 17.927], [8.183, 0.911, 23.342], [8.097, 9.871, 14.939], [4.229, 6.158, 23.714], [8.188, 7.91, 23.345], [1.472, 7.91, 21.955], [2.934, 4.408, 23.345], [7.035, 2.663, 23.772], [6.719, 7.909, 21.957], [5.598, 2.662, 22.244], [7.038, 9.66, 23.771], [5.999, 1.01, 19.334], [0.944, 2.532, 20.169], [5.6, 9.66, 22.246], [8.144, 5.974, 19.12], [6.184, 9.612, 20.103], [0.349, 2.661, 22.242], [2.553, 7.455, 19.179], [8.186, 4.411, 23.344], [1.463, 0.91, 21.954], [0.296, 2.657, 16.622], [0.351, 6.162, 22.245], [7.692, 0.073, 17.922], [2.054, 8.421, 16.552], [4.194, 7.916, 21.764], [4.225, 2.66, 23.713], [6.356, 9.507, 13.626], [3.813, 1.146, 19.035], [10.444, 0.304, 14.231], [9.994, 4.371, 15.651], [6.366, 7.351, 14.145], [2.136, 2.413, 17.708], [8.362, 5.126, 12.465], [6.307, 5.894, 12.872], [5.459, 2.936, 19.939], [3.189, 4.649, 18.918], [8.967, 8.738, 16.655], [7.146, 1.147, 16.031], [5.224, 4.95, 14.341], [3.354, 0.917, 14.815], [6.947, 0.363, 12.079], [8.775, 3.499, 14.079], [2.677, 6.632, 11.043], [5.828, 6.477, 16.072], [9.276, 1.795, 15.505], [8.036, 3.9, 17.587]]}, "structure_after_r2SCAN": {"cell_angstrom": [10.5, 10.5, 29.0], "elements": "O Si O Si O O O Si Si Si Si O O O O O O O Si O O O O O O O O Si Si O O O Si Si Si Si O O O O O Si O Si Si O O Si O O O Si Si Si O O Si O O O O O O O O O O Si Si O O Si O O O O Hf O Hf O Hf O O O O O O O Hf O O O O Hf O Hf Hf Hf Hf Hf O O O O O O O O Hf Hf O O O O O O O O Hf Hf O O Hf O Hf O O Hf O Hf O Hf O O Hf O Hf O Hf Hf O Hf O O Dy O Dy O O O O Sc O O Dy Dy O Sc O Dy O Dy O O", "tags": "11100011011101111000110011011101001011001111000111100000000100000100000112211211111112122112122122112222121111211122211212222222211211212212112211111111111111111111", "positions_angstrom": [[5.462, 0.197, 14.741], [4.06, 3.038, 11.799], [6.274, 2.823, 9.322], [8.991, 2.382, 6.329], [5.299, 9.043, 7.228], [9.316, 6.219, 5.243], [4.466, 2.365, 13.212], [8.43, 0.792, 11.654], [4.609, 7.704, 7.811], [2.026, 5.122, 11.229], [5.865, 4.276, 9.884], [1.968, 0.071, 10.425], [9.418, 9.768, 7.59], [1.131, 8.727, 12.105], [7.03, 5.362, 9.688], [8.193, 6.464, 16.205], [1.959, 4.42, 9.748], [3.86, 3.095, 8.116], [1.38, 1.75, 6.688], [6.755, 5.609, 5.235], [2.913, 4.129, 12.139], [4.448, 7.796, 9.388], [10.026, 8.776, 5.242], [5.055, 3.831, 5.976], [0.41, 8.858, 15.432], [8.425, 1.359, 10.11], [8.08, 2.36, 7.683], [4.071, 7.504, 10.93], [9.553, 5.73, 11.545], [9.403, 7.327, 11.853], [10.437, 7.407, 7.44], [9.243, 1.779, 12.64], [5.292, 5.45, 5.909], [2.692, 6.386, 6.26], [2.787, 1.062, 9.444], [8.342, 5.941, 8.868], [5.363, 6.914, 11.628], [9.518, 5.56, 9.908], [0.071, 2.704, 6.601], [8.96, 0.892, 5.624], [4.494, 5.016, 9.399], [2.346, 9.798, 11.816], [0.558, 5.224, 11.909], [10.205, 8.641, 11.371], [9.948, 10.167, 6.092], [8.339, 5.241, 7.428], [8.464, 3.611, 5.41], [7.365, 1.671, 8.938], [9.424, 9.957, 11.834], [3.718, 8.938, 11.646], [5.459, 3.922, 11.449], [4.161, 2.634, 6.594], [5.199, 0.071, 7.743], [8.218, 5.172, 5.809], [0.951, 0.298, 6.09], [2.693, 2.35, 5.922], [10.4, 7.28, 5.81], [2.547, 5.174, 7.353], [3.906, 0.121, 8.721], [10.415, 8.625, 9.779], [8.208, 7.57, 8.709], [5.4, 6.366, 7.276], [3.919, 6.022, 5.226], [6.625, 0.3, 8.45], [1.715, 1.569, 8.251], [3.544, 2.102, 10.553], [4.995, 1.237, 6.617], [9.597, 8.398, 8.44], [3.162, 4.442, 8.681], [3.12, 7.67, 7.154], [1.366, 6.71, 5.408], [5.214, 3.148, 14.514], [8.995, 8.403, 18.933], [1.817, 9.335, 23.632], [1.818, 5.837, 23.636], [5.828, 1.555, 17.428], [1.484, 4.102, 19.574], [1.815, 2.334, 23.633], [7.195, 7.459, 19.536], [0.501, 5.808, 20.012], [1.904, 0.591, 19.016], [5.557, 4.49, 17.659], [10.435, 0.876, 17.978], [3.737, 6.711, 16.641], [0.478, 9.643, 20.003], [4.222, 4.087, 21.623], [4.219, 2.682, 15.706], [9.472, 4.093, 21.622], [2.968, 7.586, 23.208], [1.456, 1.445, 15.199], [6.007, 7.366, 17.953], [9.475, 7.585, 21.623], [6.793, 2.77, 14.614], [2.964, 0.585, 23.205], [6.743, 0.588, 21.819], [0.728, 7.687, 19.26], [0.382, 9.335, 22.103], [5.633, 5.837, 22.107], [4.254, 6.192, 18.589], [9.375, 5.208, 17.255], [9.469, 0.592, 21.62], [1.497, 4.087, 21.818], [9.508, 9.339, 23.571], [9.506, 2.339, 23.573], [5.82, 5.852, 19.988], [9.51, 5.837, 23.578], [7.867, 1.703, 19.523], [0.395, 3.998, 17.972], [9.138, 0.14, 19.273], [7.041, 3.937, 19.041], [6.747, 4.088, 21.817], [0.252, 6.99, 17.402], [1.832, 9.289, 17.985], [3.158, 9.4, 15.43], [4.218, 0.586, 21.623], [7.069, 5.836, 23.636], [4.259, 9.338, 23.58], [2.334, 0.291, 13.048], [4.203, 2.695, 17.858], [8.214, 0.587, 23.204], [8.186, 9.654, 14.801], [4.259, 5.834, 23.576], [8.218, 7.586, 23.207], [1.502, 7.586, 21.817], [2.965, 4.084, 23.207], [7.066, 2.339, 23.634], [6.749, 7.585, 21.819], [5.629, 2.338, 22.106], [7.068, 9.335, 23.633], [6.072, 0.688, 19.198], [1.004, 2.229, 20.04], [5.63, 9.336, 22.108], [8.229, 5.654, 19.002], [6.281, 9.301, 19.967], [0.379, 2.337, 22.104], [2.64, 7.116, 19.113], [8.216, 4.087, 23.206], [1.493, 0.586, 21.816], [0.376, 2.397, 16.578], [0.381, 5.838, 22.107], [7.793, -0.233, 17.761], [2.129, 8.162, 16.422], [4.224, 7.592, 21.626], [4.256, 2.336, 23.575], [6.45, 9.323, 13.525], [3.897, 0.817, 18.926], [10.523, 0.114, 14.178], [10.145, 4.14, 15.574], [6.431, 7.172, 14.111], [2.229, 2.114, 17.634], [8.396, 5.017, 12.431], [6.338, 5.763, 12.828], [5.521, 2.631, 19.78], [3.28, 4.36, 18.803], [9.027, 8.461, 16.533], [7.245, 0.916, 15.931], [5.288, 4.758, 14.276], [3.426, 0.707, 14.772], [6.977, 0.295, 12.026], [8.838, 3.346, 14.077], [2.735, 6.566, 11.067], [5.924, 6.232, 16.026], [9.349, 1.594, 15.409], [8.154, 3.598, 17.438]]}, "notes_on_the_results": {"known_limit": "Where our DFT code holds a lanthanide's 4f shell in the core, it uses pslibrary's PAW files with an added f projector. That projector was set by agreement with VASP, so a repeat in VASP isn't wholly independent. "}, "run_times": ["melt and quench of 2 cells with the learned potential PET-MAD, 64 runs (164 atoms): 2,870 to 5,125 s each on 4 vCPUs (AMD EPYC).", "r²SCAN relaxation in our DFT code, 128 runs (164 atoms): 122 to 1,159 s each on 16 vCPUs (AMD EPYC, Intel Xeon).", "HSE06 single point in our DFT code, 4 runs (164 atoms): 461 to 818 s each on 16 vCPUs (AMD EPYC, Intel Xeon)."]}